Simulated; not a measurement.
{"material": "amorphous Sc₁O₁.₀₉N₀.₂₇ on Si", "family": "amorphous insulators on silicon, germanium and other cubic channels", "design": {"channel": "Si", "host": "Sc", "guest": null, "share": 0.4, "nitrogen": 0.2}, "what": "one periodic stack of amorphous Sc₁O₁.₀₉N₀.₂₇ and Si(001), with two interfaces", "formula": "Sc51N17O67Si88", "method": "A stack is periodic, with two abrupt interfaces on Si(001), and has no native oxide, interlayer, hydrogen or fixed charge. The insulator has just enough extra anions to take the electrons of the faces' cut bonds. The insulator was melted and quenched between the faces by the learned potential PET-MAD, with every mass set to 25 u, under restraints that keep the channel whole, its back bonds free of anions, the anions apart and the film unpolarised. Then r²SCAN relaxed it for up to about eight steps at one k-point, with the channel's inner planes held, and lined up the two sides by the potentials at their atoms. The insulator's edges are medians over 6 cells of the glass alone, which PET-MAD quenched and r²SCAN relaxed. They are from PBE0 with 1/ε∞ of exact exchange, in one snapshot of PET-MAD's zero-point and 300 K vibrations. The channel's edges are HSE06's at r²SCAN's lattice, with the valence edge raised as spin–orbit coupling raises r²SCAN's. The code is our DFT code, but for the channel's lattice and spin–orbit shift and the glass's ε∞, which are VASP's.", "check_against_measurements": {"summary": "This method failed its check, against internal photoemission from one group on 12 channels and photoemission from seven groups on silicon. Between channels, a change in the insulator's conduction edge over the channel's valence edge was 0.68 eV off (root mean square), where 0.5 was allowed and predicting no change gives 0.70. A change of insulator was 0.69 eV off for electrons, against 0.64, and 0.87 for holes, against 0.92. Without silica, both were about twice as far off as predicting no change. Against internal photoemission, the conduction edges of insulators other than silica lay 0.5 eV too low on silicon, on average, and 0.5 eV too high on germanium. Barriers for holes were 0.7 eV too high on average, and Al₂O₃'s and HfO₂'s on silicon 0.9 to 2.3 eV too high. Nine of the alloy channels weren't compared, SiGe among them. The channel's gap, which the barrier for electrons subtracts, is unchecked, as are the density, the permittivity and the bonds.", "properties": {}}, "caveats": ["The potential feels no long-range field, and it sets where the ions near the interface end up, and so the interface's dipole. Melting eight pairs again in r²SCAN moved their mean barriers by up to 0.7 eV, and the standard errors leave that out.", "A stack has a gap if r²SCAN gives it over 0.3 eV at its one k-point. The others are averaged in, and the mean is unsound if they are the majority.", "By our own rule, a cell is partly crystallised if its cations' strongest Bragg peak is over half a perfect crystal's. Glassy ones have 0.15 to 0.4 of it, and some lie between.", "The hybrid's gaps of these glasses can miss those of real films by about 2 eV either way. Silica's is 9.9 eV against a measured 8.9 (Afanas'ev and Stesmans, 2000)."], "against_photoemission": "This very pair wasn't compared. In the check's Sc₂O₃ on Si, the insulator's conduction edge over the channel's valence edge is 0.33 eV below one group's measured value, and the barrier for holes is 0.51 eV above what follows from that group's gap of the insulator. Nitrogen moves the valence edge, and this design may miss by another amount.", "this_stack": {"electron_barrier_ev": 1.077, "hole_barrier_ev": 2.065, "r2scan_gap_at_one_k_point_ev": 0.552}, "mean_of_all_stacks": {"electron_barrier_ev": 1.102, "hole_barrier_ev": 2.039, "percent_with_a_gap": 90.0}, "partly_crystallised": false, "strongest_bragg_peak_of_the_cations": 0.461, "mean_atom_of_the_channel_faces": {"bonds_to_insulator_anions": 1.938, "bonds_to_insulator_cations": 0.188, "bonds_along_the_face": 0.0, "share_with_under_four_bonds": 0.062}, "largest_force_left_ev_angstrom": 0.082, "quench_ps": 14.1, "structure_from_learned_potential": {"lattice_angstrom": [[10.88, 0.0, 0.0], [0.0, 10.88, 0.0], [0.0, 0.0, 30.344]], "sites_fractional": [["Si", 0.0505, 0.052, 0.4563], ["Si", 0.2675, 0.2567, 0.4413], ["Si", 0.0426, 0.5095, 0.4575], ["Si", 0.2268, 0.7459, 0.4548], ["Si", 0.5034, 0.0329, 0.4508], ["Si", 0.7194, 0.2095, 0.4592], ["Si", 0.468, 0.4721, 0.4518], ["Si", 0.7468, 0.7639, 0.4389], ["Si", 0.1276, 0.3788, 0.4022], ["Si", 0.3843, 0.1304, 0.3976], ["Si", 0.1269, 0.8891, 0.4079], ["Si", 0.3692, 0.627, 0.4085], ["Si", 0.6206, 0.3631, 0.4094], ["Si", 0.8782, 0.128, 0.4114], ["Si", 0.6075, 0.8848, 0.4026], ["Si", 0.8808, 0.6154, 0.4104], ["Si", 0.9955, 0.2504, 0.3607], ["Si", 0.2516, 0.9998, 0.3586], ["Si", 0.0001, 0.753, 0.3624], ["Si", 0.2515, 0.5055, 0.3588], ["Si", 0.5079, 0.2559, 0.3564], ["Si", 0.7552, 0.0023, 0.3613], ["Si", 0.4942, 0.7462, 0.3596], ["Si", 0.7478, 0.4957, 0.3633], ["Si", 0.125, 0.125, 0.3137], ["Si", 0.375, 0.375, 0.3137], ["Si", 0.125, 0.625, 0.3137], ["Si", 0.375, 0.875, 0.3137], ["Si", 0.625, 0.125, 0.3137], ["Si", 0.875, 0.375, 0.3137], ["Si", 0.625, 0.625, 0.3137], ["Si", 0.875, 0.875, 0.3137], ["Si", 0.0, 0.0, 0.2689], ["Si", 0.25, 0.25, 0.2689], ["Si", 0.0, 0.5, 0.2689], ["Si", 0.25, 0.75, 0.2689], ["Si", 0.5, 0.0, 0.2689], ["Si", 0.75, 0.25, 0.2689], ["Si", 0.5, 0.5, 0.2689], ["Si", 0.75, 0.75, 0.2689], ["Si", 0.125, 0.375, 0.2241], ["Si", 0.375, 0.125, 0.2241], ["Si", 0.125, 0.875, 0.2241], ["Si", 0.375, 0.625, 0.2241], ["Si", 0.625, 0.375, 0.2241], ["Si", 0.875, 0.125, 0.2241], ["Si", 0.625, 0.875, 0.2241], ["Si", 0.875, 0.625, 0.2241], ["Si", 0.0, 0.25, 0.1793], ["Si", 0.25, 0.0, 0.1793], ["Si", 0.0, 0.75, 0.1793], ["Si", 0.25, 0.5, 0.1793], ["Si", 0.5, 0.25, 0.1793], ["Si", 0.75, 0.0, 0.1793], ["Si", 0.5, 0.75, 0.1793], ["Si", 0.75, 0.5, 0.1793], ["Si", 0.125, 0.125, 0.1345], ["Si", 0.375, 0.375, 0.1345], ["Si", 0.125, 0.625, 0.1345], ["Si", 0.375, 0.875, 0.1345], ["Si", 0.625, 0.125, 0.1345], ["Si", 0.875, 0.375, 0.1345], ["Si", 0.625, 0.625, 0.1345], ["Si", 0.875, 0.875, 0.1345], ["Si", 0.9987, 0.002, 0.0888], ["Si", 0.2503, 0.2501, 0.0884], ["Si", 0.9986, 0.5006, 0.0892], ["Si", 0.2548, 0.7469, 0.0899], ["Si", 0.5037, 0.9984, 0.0894], ["Si", 0.7483, 0.2535, 0.0878], ["Si", 0.5013, 0.4986, 0.0862], ["Si", 0.7503, 0.7512, 0.0868], ["Si", 0.1219, 0.3738, 0.044], ["Si", 0.3792, 0.1233, 0.0447], ["Si", 0.1325, 0.8776, 0.0472], ["Si", 0.3775, 0.6266, 0.041], ["Si", 0.6269, 0.3766, 0.0382], ["Si", 0.8786, 0.1323, 0.0432], ["Si", 0.6291, 0.8818, 0.0407], ["Si", 0.8774, 0.6251, 0.0419], ["Si", 0.985, 0.2706, 0.9943], ["Si", 0.2714, 0.9827, 0.0002], ["Si", 0.0304, 0.7373, 0.0023], ["Si", 0.2243, 0.5184, 0.9998], ["Si", 0.5169, 0.2219, 0.9962], ["Si", 0.741, 0.0294, 0.996], ["Si", 0.48, 0.779, 0.9968], ["Si", 0.7795, 0.4808, 0.9936], ["O", 0.2402, 0.324, 0.8779], ["O", 0.7911, 0.2661, 0.5014], ["O", 0.7178, 0.067, 0.6921], ["O", 0.8991, 0.7999, 0.6814], ["Sc", 0.0061, 0.9851, 0.8127], ["O", 0.3687, 0.5823, 0.5695], ["Sc", 0.1773, 0.3076, 0.5235], ["N", 0.8759, 0.3697, 0.9753], ["O", 0.3723, 0.8799, 0.9854], ["O", 0.1244, 0.6261, 0.9862], ["Sc", 0.6506, 0.2256, 0.7175], ["O", 0.1474, 0.925, 0.5821], ["N", 0.785, 0.1811, 0.8923], ["N", 0.6162, 0.1038, 0.4804], ["Sc", 0.6013, 0.1926, 0.9021], ["Sc", 0.4959, 0.9968, 0.8139], ["Sc", 0.3241, 0.2625, 0.7046], ["O", 0.4403, 0.6525, 0.7486], ["Sc", 0.9524, 0.5269, 0.5705], ["O", 0.1886, 0.6265, 0.635], ["O", 0.82, 0.9859, 0.9527], ["O", 0.6294, 0.1263, 0.9767], ["Sc", 0.0144, 0.2485, 0.7518], ["O", 0.8176, 0.0314, 0.8169], ["N", 0.2879, 0.5956, 0.8271], ["Sc", 0.9864, 0.0351, 0.5704], ["O", 0.2063, 0.1809, 0.7471], ["Sc", 0.2151, 0.5287, 0.8886], ["O", 0.9897, 0.947, 0.8799], ["O", 0.8248, 0.6198, 0.5365], ["O", 0.7975, 0.3955, 0.5926], ["N", 0.8781, 0.8804, 0.5905], ["Sc", 0.9872, 0.5004, 0.8221], ["O", 0.6494, 0.6831, 0.7925], ["O", 0.6367, 0.4036, 0.7603], ["O", 0.962, 0.379, 0.7011], ["O", 0.2223, 0.1284, 0.6613], ["Sc", 0.28, 0.7306, 0.6854], ["O", 0.7922, 0.7681, 0.8777], ["O", 0.9275, 0.5978, 0.6364], ["O", 0.4775, 0.3881, 0.6556], ["Sc", 0.026, 0.7872, 0.7296], ["Sc", 0.2126, 0.7666, 0.8303], ["O", 0.8435, 0.5554, 0.7829], ["O", 0.1282, 0.1621, 0.5608], ["Sc", 0.9065, 0.3256, 0.909], ["N", 0.3479, 0.363, 0.4766], ["O", 0.0276, 0.516, 0.8888], ["O", 0.375, 0.0531, 0.5779], ["O", 0.3496, 0.9253, 0.6978], ["Sc", 0.182, 0.0108, 0.7234], ["Sc", 0.2403, 0.0086, 0.5264], ["Sc", 0.813, 0.019, 0.7471], ["O", 0.3787, 0.1439, 0.8188], ["O", 0.1771, 0.7188, 0.8927], ["O", 0.4844, 0.1614, 0.6821], ["O", 0.0059, 0.703, 0.8281], ["Sc", 0.234, 0.7183, 0.5661], ["Sc", 0.2419, 0.2596, 0.9368], ["O", 0.6004, 0.1502, 0.7774], ["O", 0.4484, 0.246, 0.9482], ["O", 0.1447, 0.8927, 0.7778], ["O", 0.0496, 0.1576, 0.8177], ["Sc", 0.7834, 0.9898, 0.8833], ["Sc", 0.9157, 0.7825, 0.5323], ["Sc", 0.438, 0.4318, 0.5383], ["Sc", 0.8898, 0.3066, 0.6399], ["Sc", 0.6875, 0.4833, 0.8212], ["O", 0.6423, 0.6185, 0.5993], ["O", 0.2498, 0.8082, 0.5038], ["Sc", 0.5329, 0.9929, 0.543], ["O", 0.1329, 0.867, 0.6764], ["N", 0.3834, 0.3813, 0.7526], ["N", 0.1063, 0.3921, 0.7891], ["O", 0.7354, 0.5467, 0.9481], ["O", 0.753, 0.8015, 0.4899], ["Sc", 0.6573, 0.6679, 0.9113], ["O", 0.7295, 0.3406, 0.6747], ["O", 0.5953, 0.0288, 0.87], ["N", 0.543, 0.5379, 0.4951], ["O", 0.2578, 0.4506, 0.9527], ["N", 0.6193, 0.8412, 0.6608], ["Sc", 0.6443, 0.4519, 0.6278], ["Sc", 0.0755, 0.515, 0.6726], ["Sc", 0.0202, 0.7783, 0.6253], ["N", 0.0514, 0.6878, 0.5627], ["O", 0.576, 0.5774, 0.8627], ["O", 0.9936, 0.0534, 0.7355], ["Sc", 0.0223, 0.012, 0.9403], ["O", 0.9982, 0.8126, 0.9571], ["Sc", 0.4867, 0.2819, 0.7983], ["N", 0.3105, 0.33, 0.5809], ["O", 0.556, 0.8188, 0.5557], ["N", 0.1414, 0.6341, 0.7238], ["O", 0.0136, 0.9818, 0.5036], ["Sc", 0.4647, 0.6721, 0.8173], ["O", 0.1249, 0.6349, 0.4634], ["O", 0.2094, 0.0443, 0.9563], ["O", 0.2214, 0.3862, 0.6704], ["O", 0.3938, 0.8397, 0.8266], ["O", 0.5803, 0.914, 0.7559], ["O", 0.5687, 0.3365, 0.5755], ["N", 0.6803, 0.5863, 0.6939], ["Sc", 0.2704, 0.9686, 0.63], ["Sc", 0.8214, 0.7338, 0.8109], ["Sc", 0.7651, 0.2152, 0.8231], ["N", 0.8669, 0.1461, 0.605], ["Sc", 0.7555, 0.9983, 0.6276], ["O", 0.883, 0.8529, 0.7689], ["Sc", 0.6012, 0.7381, 0.7309], ["O", 0.8421, 0.3885, 0.8439], ["O", 0.5362, 0.737, 0.9504], ["O", 0.6201, 0.096, 0.5903], ["Sc", 0.1707, 0.26, 0.618], ["Sc", 0.7943, 0.4646, 0.7251], ["O", 0.4248, 0.6198, 0.6648], ["N", 0.0438, 0.2164, 0.9441], ["Sc", 0.4992, 0.4966, 0.7148], ["O", 0.0403, 0.3864, 0.6097], ["Sc", 0.5084, 0.7426, 0.6174], ["Sc", 0.2081, 0.2445, 0.8173], ["Sc", 0.3282, 0.4942, 0.6272], ["Sc", 0.9971, 0.7196, 0.8963], ["N", 0.1733, 0.1546, 0.4736], ["Sc", 0.464, 0.2186, 0.611], ["O", 0.3367, 0.8052, 0.6167], ["O", 0.408, 0.9912, 0.4907], ["Sc", 0.2416, 0.5133, 0.7676], ["O", 0.8253, 0.2258, 0.7567], ["O", 0.604, 0.3151, 0.848], ["Sc", 0.7687, 0.7042, 0.6501], ["Sc", 0.6472, 0.6621, 0.5312], ["Sc", 0.5295, 0.9783, 0.6967], ["Sc", 0.7346, 0.2403, 0.562], ["O", 0.0435, 0.4393, 0.5061]]}, "structure_after_r2scan": {"lattice_angstrom": [[10.88, 0.0, 0.0], [0.0, 10.88, 0.0], [0.0, 0.0, 30.344]], "sites_fractional": [["Si", 0.05, 0.0489, 0.4546], ["Si", 0.2666, 0.2543, 0.4404], ["Si", 0.04, 0.5086, 0.4566], ["Si", 0.2251, 0.7423, 0.4546], ["Si", 0.5041, 0.0299, 0.4495], ["Si", 0.7196, 0.2061, 0.4589], ["Si", 0.4658, 0.4669, 0.4516], ["Si", 0.7453, 0.7595, 0.4374], ["Si", 0.1272, 0.3775, 0.4021], ["Si", 0.3851, 0.1294, 0.3972], ["Si", 0.129, 0.887, 0.4075], ["Si", 0.3689, 0.6243, 0.4092], ["Si", 0.6194, 0.36, 0.4103], ["Si", 0.8779, 0.1277, 0.4112], ["Si", 0.6075, 0.8827, 0.4017], ["Si", 0.8812, 0.6121, 0.4092], ["Si", 0.9954, 0.2501, 0.3603], ["Si", 0.2521, 0.9993, 0.3581], ["Si", 0.0007, 0.7528, 0.3619], ["Si", 0.2511, 0.505, 0.3587], ["Si", 0.5082, 0.2557, 0.3561], ["Si", 0.7553, 0.0021, 0.3608], ["Si", 0.4926, 0.744, 0.3593], ["Si", 0.7452, 0.4927, 0.3627], ["Si", 0.125, 0.125, 0.3137], ["Si", 0.375, 0.375, 0.3137], ["Si", 0.125, 0.625, 0.3137], ["Si", 0.375, 0.875, 0.3137], ["Si", 0.625, 0.125, 0.3137], ["Si", 0.875, 0.375, 0.3137], ["Si", 0.625, 0.625, 0.3137], ["Si", 0.875, 0.875, 0.3137], ["Si", 0.0, 0.0, 0.2689], ["Si", 0.25, 0.25, 0.2689], ["Si", 0.0, 0.5, 0.2689], ["Si", 0.25, 0.75, 0.2689], ["Si", 0.5, 0.0, 0.2689], ["Si", 0.75, 0.25, 0.2689], ["Si", 0.5, 0.5, 0.2689], ["Si", 0.75, 0.75, 0.2689], ["Si", 0.125, 0.375, 0.2241], ["Si", 0.375, 0.125, 0.2241], ["Si", 0.125, 0.875, 0.2241], ["Si", 0.375, 0.625, 0.2241], ["Si", 0.625, 0.375, 0.2241], ["Si", 0.875, 0.125, 0.2241], ["Si", 0.625, 0.875, 0.2241], ["Si", 0.875, 0.625, 0.2241], ["Si", 0.0, 0.25, 0.1793], ["Si", 0.25, 0.0, 0.1793], ["Si", 0.0, 0.75, 0.1793], ["Si", 0.25, 0.5, 0.1793], ["Si", 0.5, 0.25, 0.1793], ["Si", 0.75, 0.0, 0.1793], ["Si", 0.5, 0.75, 0.1793], ["Si", 0.75, 0.5, 0.1793], ["Si", 0.125, 0.125, 0.1345], ["Si", 0.375, 0.375, 0.1345], ["Si", 0.125, 0.625, 0.1345], ["Si", 0.375, 0.875, 0.1345], ["Si", 0.625, 0.125, 0.1345], ["Si", 0.875, 0.375, 0.1345], ["Si", 0.625, 0.625, 0.1345], ["Si", 0.875, 0.875, 0.1345], ["Si", 0.9984, 0.0011, 0.0891], ["Si", 0.2501, 0.2502, 0.0887], ["Si", 0.9983, 0.5004, 0.0892], ["Si", 0.2544, 0.7465, 0.0897], ["Si", 0.5035, 0.998, 0.0896], ["Si", 0.7475, 0.2534, 0.0878], ["Si", 0.5007, 0.4985, 0.0864], ["Si", 0.7501, 0.7505, 0.0872], ["Si", 0.1207, 0.3714, 0.0439], ["Si", 0.3766, 0.1218, 0.0453], ["Si", 0.1302, 0.8767, 0.047], ["Si", 0.3761, 0.6251, 0.0406], ["Si", 0.6243, 0.3751, 0.038], ["Si", 0.8775, 0.13, 0.0434], ["Si", 0.6278, 0.88, 0.0412], ["Si", 0.8753, 0.6237, 0.0418], ["Si", 0.9819, 0.268, 0.9948], ["Si", 0.2698, 0.9815, 0.0005], ["Si", 0.0289, 0.7346, 0.0025], ["Si", 0.2224, 0.5163, 0.9999], ["Si", 0.514, 0.2189, 0.9967], ["Si", 0.7383, 0.0275, 0.9967], ["Si", 0.478, 0.7791, 0.9976], ["Si", 0.7774, 0.4782, 0.9939], ["O", 0.2314, 0.3185, 0.8778], ["O", 0.7908, 0.2609, 0.5018], ["O", 0.7115, 0.0593, 0.6915], ["O", 0.8885, 0.8017, 0.6804], ["Sc", 0.0001, 0.9823, 0.8131], ["O", 0.3675, 0.5792, 0.5703], ["Sc", 0.1715, 0.3023, 0.5218], ["N", 0.8731, 0.3669, 0.9756], ["O", 0.371, 0.8798, 0.9851], ["O", 0.1223, 0.6236, 0.9861], ["Sc", 0.6441, 0.2165, 0.7163], ["O", 0.1387, 0.9218, 0.5814], ["N", 0.7786, 0.1768, 0.8924], ["N", 0.6151, 0.1014, 0.4799], ["Sc", 0.5935, 0.1866, 0.9018], ["Sc", 0.4895, 0.9922, 0.8134], ["Sc", 0.3182, 0.2593, 0.703], ["O", 0.4365, 0.6455, 0.7491], ["Sc", 0.946, 0.5223, 0.5699], ["O", 0.1828, 0.6219, 0.6335], ["O", 0.8163, 0.9829, 0.9533], ["O", 0.627, 0.124, 0.9774], ["Sc", 0.0097, 0.2436, 0.7506], ["O", 0.8132, 0.0265, 0.8166], ["N", 0.2804, 0.5886, 0.8264], ["Sc", 0.9806, 0.0325, 0.5681], ["O", 0.1999, 0.1769, 0.7456], ["Sc", 0.2102, 0.521, 0.8882], ["O", 0.9845, 0.9483, 0.8802], ["O", 0.8206, 0.6156, 0.5361], ["O", 0.7894, 0.3901, 0.5929], ["N", 0.8716, 0.8764, 0.5883], ["Sc", 0.9807, 0.4949, 0.8222], ["O", 0.6433, 0.6847, 0.7932], ["O", 0.6292, 0.3987, 0.7614], ["O", 0.9541, 0.3756, 0.7009], ["O", 0.2214, 0.1272, 0.659], ["Sc", 0.2722, 0.7279, 0.6836], ["O", 0.7896, 0.7608, 0.8782], ["O", 0.9216, 0.5986, 0.6353], ["O", 0.4685, 0.3829, 0.6558], ["Sc", 0.0181, 0.7871, 0.7282], ["Sc", 0.2054, 0.7602, 0.8299], ["O", 0.8352, 0.5505, 0.7839], ["O", 0.1202, 0.1606, 0.5598], ["Sc", 0.9024, 0.3197, 0.9092], ["N", 0.3459, 0.3595, 0.4761], ["O", 0.0217, 0.5108, 0.889], ["O", 0.3684, 0.0466, 0.5761], ["O", 0.3415, 0.9205, 0.6967], ["Sc", 0.1772, 0.0056, 0.7233], ["Sc", 0.2368, 0.0013, 0.5244], ["Sc", 0.8102, 0.0138, 0.7461], ["O", 0.373, 0.1401, 0.8181], ["O", 0.1716, 0.7112, 0.8922], ["O", 0.4793, 0.1563, 0.6811], ["O", 0.0011, 0.6971, 0.8284], ["Sc", 0.2284, 0.7121, 0.5663], ["Sc", 0.2354, 0.2544, 0.9372], ["O", 0.5951, 0.1456, 0.7773], ["O", 0.4444, 0.2417, 0.9487], ["O", 0.1369, 0.8885, 0.7772], ["O", 0.0448, 0.1548, 0.8162], ["Sc", 0.7804, 0.9868, 0.8838], ["Sc", 0.9128, 0.7769, 0.5304], ["Sc", 0.4319, 0.4263, 0.538], ["Sc", 0.8815, 0.3013, 0.6398], ["Sc", 0.6818, 0.4766, 0.8223], ["O", 0.6377, 0.6127, 0.5994], ["O", 0.2482, 0.804, 0.5039], ["Sc", 0.5286, 0.9868, 0.5416], ["O", 0.1246, 0.8647, 0.6751], ["N", 0.3753, 0.3762, 0.7524], ["N", 0.0995, 0.3888, 0.7878], ["O", 0.7331, 0.5447, 0.9483], ["O", 0.7482, 0.7942, 0.4885], ["Sc", 0.6525, 0.6642, 0.9117], ["O", 0.7208, 0.3361, 0.675], ["O", 0.5922, 0.0245, 0.8691], ["N", 0.5395, 0.5315, 0.4957], ["O", 0.2537, 0.4468, 0.9526], ["N", 0.6116, 0.8344, 0.6597], ["Sc", 0.6366, 0.4454, 0.6273], ["Sc", 0.0672, 0.5116, 0.6712], ["Sc", 0.01, 0.7776, 0.6245], ["N", 0.0457, 0.6833, 0.562], ["O", 0.571, 0.573, 0.8628], ["O", 0.9889, 0.0474, 0.7342], ["Sc", 0.0184, 0.0082, 0.9412], ["O", 0.9948, 0.8075, 0.9569], ["Sc", 0.4821, 0.2776, 0.7976], ["N", 0.304, 0.3251, 0.58], ["O", 0.5517, 0.8133, 0.5553], ["N", 0.134, 0.6323, 0.7226], ["O", 0.0145, 0.9779, 0.5022], ["Sc", 0.4585, 0.6672, 0.8172], ["O", 0.1215, 0.6341, 0.4644], ["O", 0.2071, 0.0431, 0.9565], ["O", 0.2131, 0.3827, 0.6695], ["O", 0.3876, 0.8341, 0.8263], ["O", 0.569, 0.9104, 0.7547], ["O", 0.5614, 0.33, 0.5758], ["N", 0.6746, 0.5805, 0.6945], ["Sc", 0.2616, 0.965, 0.6285], ["Sc", 0.8168, 0.7293, 0.8113], ["Sc", 0.7578, 0.2088, 0.8224], ["N", 0.8609, 0.1412, 0.6047], ["Sc", 0.7501, 0.9916, 0.6262], ["O", 0.8773, 0.8481, 0.7687], ["Sc", 0.5952, 0.734, 0.7317], ["O", 0.8376, 0.3812, 0.8436], ["O", 0.5348, 0.7371, 0.9511], ["O", 0.6142, 0.089, 0.5894], ["Sc", 0.1619, 0.2575, 0.6169], ["Sc", 0.7865, 0.4576, 0.726], ["O", 0.4176, 0.6156, 0.665], ["N", 0.0386, 0.2119, 0.9447], ["Sc", 0.4934, 0.4921, 0.7147], ["O", 0.0311, 0.3844, 0.6103], ["Sc", 0.5005, 0.7355, 0.6157], ["Sc", 0.203, 0.2418, 0.8162], ["Sc", 0.3222, 0.4897, 0.6272], ["Sc", 0.9919, 0.7094, 0.8968], ["N", 0.1714, 0.1513, 0.4725], ["Sc", 0.4555, 0.2109, 0.6099], ["O", 0.3295, 0.8019, 0.6161], ["O", 0.4062, 0.9874, 0.489], ["Sc", 0.2346, 0.5094, 0.7662], ["O", 0.8195, 0.2188, 0.7559], ["O", 0.5985, 0.3092, 0.848], ["Sc", 0.7601, 0.6982, 0.6498], ["Sc", 0.6427, 0.6566, 0.5309], ["Sc", 0.5225, 0.9722, 0.6953], ["Sc", 0.7273, 0.235, 0.5613], ["O", 0.04, 0.4376, 0.5052]]}, "definitions": "The barrier for holes is the channel's valence edge less the insulator's, and that for electrons is the insulator's conduction edge less the channel's. By our own rule, the glass's valence edge passes over one filled level for every 20 anions, which in oxides usually puts it 0.2 to 0.7 eV under the highest, and with nitrogen can put it further. Its conduction edge passes over up to as many empty levels that are spread over fewer than ten atoms.", "run_times": ["r²SCAN and HSE06 on the channel's crystal in our DFT code (8 atoms): 26 s on 16 vCPUs (Intel Xeon).", "melt, quench and vibrations of the glass with PET-MAD, 6 runs (111 atoms): 2,150 to 3,052 s each on 4 vCPUs (AMD EPYC).", "r²SCAN relaxation of the glass in our DFT code, 6 runs (111 atoms): 110 to 564 s each on 16 vCPUs (AMD EPYC).", "levels of the glass in our DFT code, once with HSE06 and twice with dielectric-dependent PBE0, 6 runs (111 atoms): 247 to 531 s each on 16 vCPUs (AMD EPYC).", "melt and quench of the insulator on the channel with PET-MAD, 10 runs (223 atoms): 860 to 1,431 s each on 16 vCPUs (AMD EPYC, Intel Xeon).", "r²SCAN relaxation of the stack in our DFT code, 10 runs (223 atoms): 132 to 344 s each on 16 vCPUs (Intel Xeon)."]}